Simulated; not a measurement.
{"formula": "Sn2P2S6", "space_group": "Pc", "property": "relaxed structure and ground state", "method": {"name": "BLYP", "program": "dft", "in_general": "The crystal is relaxed with density functional theory in a plane-wave PAW code, using BLYP, a GGA functional, with spin. DFT starts from a learned potential's guess (PET-MAD or PET-OMat) where that lies near the starting structure, and from the starting structure too where the guess goes far. A few collinear magnetic orders are tried wherever a moment survives, and the relaxation keeps the starting symmetry unless such an order lowers it. All this is at 0 K, for perfectly ordered crystals, without zero-point energy, spin–orbit coupling, a Hubbard U or long-range dispersion forces."}, "notes": ["Its formula, as written here, counts as 2 formula units."], "values": {"volume_Å3_per_atom": 51.68, "density_g_per_cm3": 1.58, "formation_energy_eV_per_atom": -0.35, "band_gap_eV": 2.6, "least_direct_gap_eV": 2.64, "magnetic_order": "none"}, "structure": {"cell": {"a": 6.912, "b": 12.49, "c": 14.394, "beta": 123.72}, "sites": [["Sn", "2a", 0, 0.0425, 0], ["Sn", "2a", 0.5983, 0.1998, 0.6091], ["P", "2a", 0.2135, 0.2119, 0.6905], ["P", "2a", 0.3872, 0.0491, 0.7735], ["S", "2a", 0.12, 0.0599, 0.2134], ["S", "2a", 0.4836, 0.6863, 0.2299], ["S", "2a", 0.6052, 0.0156, 0.7203], ["S", "2a", 0.5589, 0.065, 0.9442], ["S", "2a", 1.0113, 0.1778, 0.5206], ["S", "2a", 1.0394, 0.2667, 0.7594]], "relaxed_in": "BLYP", "starting_structure": "a measured one from the Crystallography Open Database", "before_relaxation": {"space_group": "Pc", "cell": {"a": 6.513, "b": 7.488, "c": 11.31, "beta": 124}, "sites": [["Sn", "2a", 0, 0.1144, 0], ["Sn", "2a", 0.4363, 0.3755, 0.5009], ["P", "2a", 0.0682, 0.3608, 0.6566], ["P", "2a", 0.322, 0.1447, 0.7904], ["S", "2a", 0.0979, 0.052, 0.278], ["S", "2a", 0.2975, 0.4483, 0.1672], ["S", "2a", 0.4813, 0.0633, 0.6877], ["S", "2a", 0.5606, 0.2437, 0.9879], ["S", "2a", 0.8361, 0.2511, 0.4628], ["S", "2a", 0.8992, 0.4462, 0.7518]]}}, "measured": ["The calculation began from the structure of COD 7222638 (Zeitschrift für Naturforschung B 29, 312, 1974)."], "notes_on_the_results": {"notes": ["Relaxed Sn₂P₂S₆ (its formula unit is taken as SnPS₃): space group Pc, 20 atoms in the primitive cell, 51.68 Å³ per atom, 1.58 g/cm³", "Neighbours: Sn1 and Sn2 have 3 S at 2.68 to 2.79 Å [SnS₃ trigonal pyramid]. P1 and P2 have 3 S at 2.06 to 2.08 Å and 1 P at 2.33 Å. S1, S2, S3, S4, S5 and S6 have 1 P at 2.06 to 2.08 Å and 1 Sn at 2.68 to 2.79 Å (P–S–Sn 92 to 107°).", "The strongest bonds, judged by their lengths, form layers, and the shortest contact between those is S–S at 7.36 Å.", "DFT ends in this structure both from the starting structure and from a learned potential's guess.", "Formation energy: −0.350 eV per atom, from grey Sn (space group Fd-3m), black P (space group Cmce; measured enthalpies usually start from red P or else from white P, which lies higher) and orthorhombic S₈ (space group Fddd).", "Magnetism: no moments survive from a start with parallel spins.", "Band gap (BLYP): 2.60 eV, indirect, from the zone-boundary point k = (0.5, 0, −1) to Γ. The least direct gap is 2.64 eV, at Γ. Here k is in the reciprocal axes of the conventional cell."]}, "run_times": {"this_calculation": ["BLYP single point, 2 runs (20 atoms, 24 k-points, spin-polarised): 21 to 24 s each on 4 vCPUs (Intel Xeon).", "BLYP relaxation, 6 runs (20 atoms): from 5 s (12 k-points, 2 steps) to 1.7 min (24 k-points, 28 steps) on 16 vCPUs, summing to 2.9 min.", "BLYP relaxation (20 atoms, 18 k-points, 17 steps): 87 s on 4 vCPUs (Intel Xeon).", "BLYP single point with band energies, 2 runs (20 atoms, 12 k-points): 19 s (bands at 53 k-points) and 26 s (bands at 38 k-points) on 16 vCPUs.", "BLYP single point with band energies (20 atoms, 12 k-points, bands at 10 k-points): 25 s on 4 vCPUs (Intel Xeon).", "Together these used 69 vCPU-minutes."]}}